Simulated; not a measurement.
{"material": "amorphous Sc₀.₈Si₀.₂O₁.₆ on 4H-SiC", "family": "amorphous insulators on GaN and silicon carbide", "design": {"channel": "4H-SiC", "host": "Sc", "guest": "Si", "share": 0.2, "nitrogen": 0}, "what": "one periodic stack of amorphous Sc₀.₈Si₀.₂O₁.₆ and 4H-SiC(0001), with two interfaces", "formula": "Sc32C120H24O76Si128", "method": "Quenched from the melt with the learned potential PET-MAD, and partly relaxed in r²SCAN with the channel's inner planes held. The barriers use this stack's line-up, HSE06 edges for the channel, and dielectric-dependent PBE0 edges for the vibrating glass. The channel is two mirrored halves, whose backs are capped with hydrogen and face each other across a gap.", "check_against_measurements": {"summary": "Barriers for holes were compared with 18 photoemission values from three groups, mostly of simple oxides on GaN. A change of insulator within one group's values was 0.63 eV off, against 1.03 eV for predicting no change, but among the metal oxides alone it was hardly better than predicting no change. Barriers for electrons failed the same check (1.6 eV off, no better than no change), and oxynitrides, the interface's own dipole and the other properties are unchecked.", "properties": {"barrier for holes": {"bar": "missed, with an error in a change of 0.63 eV, where 0.5 was allowed and predicting no change gives 1.03", "least_change_taken_as_resolved": "0.65 eV"}}, "failed": {"barrier for electrons": "an error in a change of 1.63 eV, against a bar of 0.50 and 1.60 for predicting no change"}}, "known_limit": "Against 12 measured cases on GaN and SiC, ten of this method's conduction edges were within about 0.8 eV, as often high as low. MgO's was about 3 eV too low, and that of an oxide of Al and Ti 1.5 eV too high. So a change in the barrier for electrons between insulators was no better than predicting none.", "caveats": ["By our own rule, a cell is partly crystallised if its cations' strongest Bragg peak is over half a perfect crystal's. Glassy ones have 0.15 to 0.4 of it, and some lie between.", "The hybrid's gaps of these glasses can miss those of real films by about 2 eV either way. Silica's is 9.9 eV against a measured 8.9 (Afanas'ev and Stesmans, 2000), and MgO's barriers on GaN are 2.3 eV for holes and 0.1 for electrons, against a measured 1.2 and 2.8 (Supardan and colleagues, 2019)."], "quench_ps": 13.8, "partly_crystallised": false, "strongest_bragg_peak_of_the_cations": 0.262, "barriers_ev": {"electrons": 1.026, "holes": 2.323}, "r2scan_gap_at_one_k_point_ev": 2.859, "largest_force_left_ev_angstrom": 0.038, "structure_from_learned_potential": {"lattice_angstrom": [[9.228, 5.328, 0.0], [-9.228, 5.328, 0.0], [0.0, 0.0, 44.982]], "sites_fractional": [["Si", 0.0011, 0.5065, 0.6103], ["Si", 0.1599, 0.8328, 0.6088], ["Si", 0.9951, 0.0015, 0.6088], ["Si", 0.1608, 0.3347, 0.6103], ["Si", 0.3367, 0.6677, 0.6104], ["Si", 0.3272, 0.1627, 0.6074], ["Si", 0.4932, 0.496, 0.6106], ["Si", 0.6682, 0.8397, 0.6091], ["Si", 0.4973, 0.0042, 0.609], ["Si", 0.6676, 0.3399, 0.6095], ["Si", 0.8293, 0.6709, 0.6113], ["Si", 0.8312, 0.1685, 0.6099], ["C", 0.1691, 0.6693, 0.5962], ["C", 0.3293, 0.9984, 0.5946], ["C", 0.1643, 0.1694, 0.5954], ["C", 0.3296, 0.4997, 0.5958], ["C", 0.4986, 0.837, 0.596], ["C", 0.497, 0.3317, 0.5956], ["C", 0.6611, 0.6662, 0.5965], ["C", 0.8326, 0.0047, 0.5943], ["C", 0.6651, 0.1701, 0.596], ["C", 0.834, 0.5055, 0.5961], ["C", 0.9954, 0.8342, 0.595], ["C", 0.9969, 0.3367, 0.596], ["Si", 0.1672, 0.6668, 0.5537], ["Si", 0.3326, 0.9995, 0.5529], ["Si", 0.1662, 0.1674, 0.5533], ["Si", 0.3327, 0.5001, 0.5537], ["Si", 0.4995, 0.8338, 0.5536], ["Si", 0.4997, 0.3333, 0.5534], ["Si", 0.6657, 0.6664, 0.5541], ["Si", 0.8333, 0.0009, 0.5531], ["Si", 0.6666, 0.1673, 0.5536], ["Si", 0.8337, 0.5013, 0.5538], ["Si", 0.9986, 0.833, 0.5534], ["Si", 0.9995, 0.334, 0.5538], ["C", 0.1667, 0.5, 0.5394], ["C", 0.3333, 0.8333, 0.5394], ["C", 0.1667, 1.0, 0.5394], ["C", 0.3333, 0.3333, 0.5394], ["C", 0.5, 0.6667, 0.5394], ["C", 0.5, 0.1667, 0.5394], ["C", 0.6667, 0.5, 0.5394], ["C", 0.8333, 0.8333, 0.5394], ["C", 0.6667, 1.0, 0.5394], ["C", 0.8333, 0.3333, 0.5394], ["C", 0.0, 0.6667, 0.5394], ["C", 0.0, 0.1667, 0.5394], ["Si", 0.1667, 0.5, 0.4973], ["Si", 0.3333, 0.8333, 0.4973], ["Si", 0.1667, 1.0, 0.4973], ["Si", 0.3333, 0.3333, 0.4973], ["Si", 0.5, 0.6667, 0.4973], ["Si", 0.5, 0.1667, 0.4973], ["Si", 0.6667, 0.5, 0.4973], ["Si", 0.8333, 0.8333, 0.4973], ["Si", 0.6667, 1.0, 0.4973], ["Si", 0.8333, 0.3333, 0.4973], ["Si", 0.0, 0.6667, 0.4973], ["Si", 0.0, 0.1667, 0.4973], ["C", 0.1667, 0.6667, 0.4833], ["C", 0.3333, 0.0, 0.4833], ["C", 0.1667, 0.1667, 0.4833], ["C", 0.3333, 0.5, 0.4833], ["C", 0.5, 0.8333, 0.4833], ["C", 0.5, 0.3333, 0.4833], ["C", 0.6667, 0.6667, 0.4833], ["C", 0.8333, 0.0, 0.4833], ["C", 0.6667, 0.1667, 0.4833], ["C", 0.8333, 0.5, 0.4833], ["C", 0.0, 0.8333, 0.4833], ["C", 0.0, 0.3333, 0.4833], ["Si", 0.1667, 0.6667, 0.4413], ["Si", 0.3333, 0.0, 0.4413], ["Si", 0.1667, 0.1667, 0.4413], ["Si", 0.3333, 0.5, 0.4413], ["Si", 0.5, 0.8333, 0.4413], ["Si", 0.5, 0.3333, 0.4413], ["Si", 0.6667, 0.6667, 0.4413], ["Si", 0.8333, 0.0, 0.4413], ["Si", 0.6667, 0.1667, 0.4413], ["Si", 0.8333, 0.5, 0.4413], ["Si", 0.0, 0.8333, 0.4413], ["Si", 0.0, 0.3333, 0.4413], ["C", 1.0, 0.5, 0.4274], ["C", 0.1667, 0.8333, 0.4274], ["C", 0.0, 0.0, 0.4274], ["C", 0.1667, 0.3333, 0.4274], ["C", 0.3333, 0.6667, 0.4274], ["C", 0.3333, 0.1667, 0.4274], ["C", 0.5, 0.5, 0.4274], ["C", 0.6667, 0.8333, 0.4274], ["C", 0.5, 1.0, 0.4274], ["C", 0.6667, 0.3333, 0.4274], ["C", 0.8333, 0.6667, 0.4274], ["C", 0.8333, 0.1667, 0.4274], ["Si", 1.0, 0.5, 0.3853], ["Si", 0.1667, 0.8333, 0.3853], ["Si", 0.0, 0.0, 0.3853], ["Si", 0.1667, 0.3333, 0.3853], ["Si", 0.3333, 0.6667, 0.3853], ["Si", 0.3333, 0.1667, 0.3853], ["Si", 0.5, 0.5, 0.3853], ["Si", 0.6667, 0.8333, 0.3853], ["Si", 0.5, 1.0, 0.3853], ["Si", 0.6667, 0.3333, 0.3853], ["Si", 0.8333, 0.6667, 0.3853], ["Si", 0.8333, 0.1667, 0.3853], ["C", 0.1667, 0.6667, 0.3713], ["C", 0.3333, 0.0, 0.3713], ["C", 0.1667, 0.1667, 0.3713], ["C", 0.3333, 0.5, 0.3713], ["C", 0.5, 0.8333, 0.3713], ["C", 0.5, 0.3333, 0.3713], ["C", 0.6667, 0.6667, 0.3713], ["C", 0.8333, 0.0, 0.3713], ["C", 0.6667, 0.1667, 0.3713], ["C", 0.8333, 0.5, 0.3713], ["C", 0.0, 0.8333, 0.3713], ["C", 0.0, 0.3333, 0.3713], ["H", 0.1667, 0.6667, 0.3475], ["H", 0.3333, 0.0, 0.3475], ["H", 0.1667, 0.1667, 0.3475], ["H", 0.3333, 0.5, 0.3475], ["H", 0.5, 0.8333, 0.3475], ["H", 0.5, 0.3333, 0.3475], ["H", 0.6667, 0.6667, 0.3475], ["H", 0.8333, 0.0, 0.3475], ["H", 0.6667, 0.1667, 0.3475], ["H", 0.8333, 0.5, 0.3475], ["H", 0.0, 0.8333, 0.3475], ["H", 0.0, 0.3333, 0.3475], ["Si", 0.9976, 0.4998, 0.9997], ["Si", 0.1644, 0.8346, 0.0003], ["Si", 0.0016, 0.0028, 0.9996], ["Si", 0.1643, 0.3333, 0.9999], ["Si", 0.3332, 0.668, 0.0004], ["Si", 0.3366, 0.1715, 0.9974], ["Si", 0.5022, 0.4999, 0.9998], ["Si", 0.6685, 0.835, 0.9992], ["Si", 0.4999, 0.9993, 0.9994], ["Si", 0.6687, 0.3336, 0.0007], ["Si", 0.8344, 0.6673, 0.0003], ["Si", 0.8299, 0.1657, 0.0012], ["C", 0.166, 0.6675, 0.0134], ["C", 0.3333, 0.0019, 0.0126], ["C", 0.169, 0.1689, 0.0131], ["C", 0.3341, 0.5006, 0.0132], ["C", 0.5009, 0.8333, 0.0136], ["C", 0.501, 0.3345, 0.0137], ["C", 0.667, 0.668, 0.0133], ["C", 0.8335, 0.0001, 0.0138], ["C", 0.664, 0.165, 0.0145], ["C", 0.834, 0.5013, 0.0144], ["C", 0.9997, 0.8348, 0.0141], ["C", 0.9983, 0.3336, 0.014], ["Si", 0.1664, 0.6668, 0.0558], ["Si", 0.3334, 0.0008, 0.0554], ["Si", 0.1674, 0.1671, 0.0554], ["Si", 0.3336, 0.5, 0.0557], ["Si", 0.5004, 0.8334, 0.0559], ["Si", 0.4998, 0.3333, 0.0557], ["Si", 0.6666, 0.6669, 0.0558], ["Si", 0.8333, 0.9998, 0.0559], ["Si", 0.6658, 0.1661, 0.0562], ["Si", 0.8336, 0.5003, 0.0561], ["Si", 0.0001, 0.8337, 0.056], ["Si", 0.9996, 0.3334, 0.056], ["C", 0.1667, 0.5, 0.0698], ["C", 0.3333, 0.8333, 0.0698], ["C", 0.1667, 1.0, 0.0698], ["C", 0.3333, 0.3333, 0.0698], ["C", 0.5, 0.6667, 0.0698], ["C", 0.5, 0.1667, 0.0698], ["C", 0.6667, 0.5, 0.0698], ["C", 0.8333, 0.8333, 0.0698], ["C", 0.6667, 1.0, 0.0698], ["C", 0.8333, 0.3333, 0.0698], ["C", 0.0, 0.6667, 0.0698], ["C", 0.0, 0.1667, 0.0698], ["Si", 0.1667, 0.5, 0.1119], ["Si", 0.3333, 0.8333, 0.1119], ["Si", 0.1667, 1.0, 0.1119], ["Si", 0.3333, 0.3333, 0.1119], ["Si", 0.5, 0.6667, 0.1119], ["Si", 0.5, 0.1667, 0.1119], ["Si", 0.6667, 0.5, 0.1119], ["Si", 0.8333, 0.8333, 0.1119], ["Si", 0.6667, 1.0, 0.1119], ["Si", 0.8333, 0.3333, 0.1119], ["Si", 0.0, 0.6667, 0.1119], ["Si", 0.0, 0.1667, 0.1119], ["C", 0.1667, 0.6667, 0.126], ["C", 0.3333, 0.0, 0.126], ["C", 0.1667, 0.1667, 0.126], ["C", 0.3333, 0.5, 0.126], ["C", 0.5, 0.8333, 0.126], ["C", 0.5, 0.3333, 0.126], ["C", 0.6667, 0.6667, 0.126], ["C", 0.8333, 0.0, 0.126], ["C", 0.6667, 0.1667, 0.126], ["C", 0.8333, 0.5, 0.126], ["C", 0.0, 0.8333, 0.126], ["C", 0.0, 0.3333, 0.126], ["Si", 0.1667, 0.6667, 0.1679], ["Si", 0.3333, 0.0, 0.1679], ["Si", 0.1667, 0.1667, 0.1679], ["Si", 0.3333, 0.5, 0.1679], ["Si", 0.5, 0.8333, 0.1679], ["Si", 0.5, 0.3333, 0.1679], ["Si", 0.6667, 0.6667, 0.1679], ["Si", 0.8333, 0.0, 0.1679], ["Si", 0.6667, 0.1667, 0.1679], ["Si", 0.8333, 0.5, 0.1679], ["Si", 0.0, 0.8333, 0.1679], ["Si", 0.0, 0.3333, 0.1679], ["C", 1.0, 0.5, 0.1818], ["C", 0.1667, 0.8333, 0.1818], ["C", 0.0, 0.0, 0.1818], ["C", 0.1667, 0.3333, 0.1818], ["C", 0.3333, 0.6667, 0.1818], ["C", 0.3333, 0.1667, 0.1818], ["C", 0.5, 0.5, 0.1818], ["C", 0.6667, 0.8333, 0.1818], ["C", 0.5, 1.0, 0.1818], ["C", 0.6667, 0.3333, 0.1818], ["C", 0.8333, 0.6667, 0.1818], ["C", 0.8333, 0.1667, 0.1818], ["Si", 1.0, 0.5, 0.2239], ["Si", 0.1667, 0.8333, 0.2239], ["Si", 0.0, 0.0, 0.2239], ["Si", 0.1667, 0.3333, 0.2239], ["Si", 0.3333, 0.6667, 0.2239], ["Si", 0.3333, 0.1667, 0.2239], ["Si", 0.5, 0.5, 0.2239], ["Si", 0.6667, 0.8333, 0.2239], ["Si", 0.5, 1.0, 0.2239], ["Si", 0.6667, 0.3333, 0.2239], ["Si", 0.8333, 0.6667, 0.2239], ["Si", 0.8333, 0.1667, 0.2239], ["C", 0.1667, 0.6667, 0.2379], ["C", 0.3333, 0.0, 0.2379], ["C", 0.1667, 0.1667, 0.2379], ["C", 0.3333, 0.5, 0.2379], ["C", 0.5, 0.8333, 0.2379], ["C", 0.5, 0.3333, 0.2379], ["C", 0.6667, 0.6667, 0.2379], ["C", 0.8333, 0.0, 0.2379], ["C", 0.6667, 0.1667, 0.2379], ["C", 0.8333, 0.5, 0.2379], ["C", 0.0, 0.8333, 0.2379], ["C", 0.0, 0.3333, 0.2379], ["H", 0.1667, 0.6667, 0.2617], ["H", 0.3333, 0.0, 0.2617], ["H", 0.1667, 0.1667, 0.2617], ["H", 0.3333, 0.5, 0.2617], ["H", 0.5, 0.8333, 0.2617], ["H", 0.5, 0.3333, 0.2617], ["H", 0.6667, 0.6667, 0.2617], ["H", 0.8333, 0.0, 0.2617], ["H", 0.6667, 0.1667, 0.2617], ["H", 0.8333, 0.5, 0.2617], ["H", 0.0, 0.8333, 0.2617], ["H", 0.0, 0.3333, 0.2617], ["Sc", 0.9732, 0.3211, 0.9367], ["Sc", 0.5703, 0.4972, 0.7438], ["O", 0.6737, 0.8391, 0.9618], ["Sc", 0.7473, 0.8975, 0.7452], ["O", 0.4871, 0.2164, 0.6866], ["Si", 0.1569, 0.5496, 0.8886], ["O", 0.88, 0.9269, 0.7018], ["O", 0.692, 0.5092, 0.9165], ["Si", 0.4136, 0.6526, 0.6804], ["Si", 0.8178, 0.4886, 0.7879], ["O", 0.2948, 0.9509, 0.6904], ["O", 0.9482, 0.6581, 0.7783], ["O", 0.3024, 0.6136, 0.8687], ["O", 0.5132, 0.1043, 0.7466], ["O", 0.9658, 0.9712, 0.7608], ["O", 0.4255, 0.5561, 0.7564], ["Sc", 0.313, 0.8232, 0.9362], ["O", 0.3265, 0.4899, 0.696], ["O", 0.3495, 0.7586, 0.7587], ["O", 0.6739, 0.6882, 0.8492], ["Sc", 0.7514, 0.7049, 0.8077], ["O", 0.1765, 0.1454, 0.6983], ["O", 0.9586, 0.0582, 0.8597], ["O", 0.3607, 0.5233, 0.8138], ["Sc", 0.5412, 0.3148, 0.9348], ["O", 0.2146, 0.7284, 0.8269], ["O", 0.3309, 0.6701, 0.963], ["O", 0.1428, 0.6674, 0.9096], ["O", 0.8145, 0.3687, 0.7651], ["O", 0.8744, 0.4008, 0.9086], ["Sc", 0.0822, 0.9531, 0.6761], ["O", 0.7534, 0.7043, 0.7371], ["Sc", 0.242, 0.5493, 0.7336], ["Si", 0.4306, 0.0326, 0.8926], ["Sc", 0.0315, 0.1355, 0.7272], ["O", 0.9886, 0.4948, 0.9632], ["O", 0.6754, 0.3321, 0.9648], ["O", 0.1622, 0.4322, 0.9113], ["O", 0.9975, 0.7559, 0.6992], ["O", 0.6681, 0.8056, 0.7854], ["Sc", 0.7625, 0.9999, 0.6776], ["O", 0.5003, 0.6384, 0.9118], ["O", 0.1511, 0.8335, 0.6449], ["O", 0.9912, 0.0045, 0.6446], ["O", 0.8701, 0.1346, 0.9116], ["Si", 0.3696, 0.8819, 0.8311], ["O", 0.5053, 0.5014, 0.9622], ["Sc", 0.7189, 0.1831, 0.7337], ["O", 0.5008, 0.9838, 0.9628], ["Si", 0.6497, 0.3536, 0.6812], ["O", 0.8348, 0.6674, 0.964], ["O", 0.221, 0.1475, 0.7992], ["O", 0.6755, 0.5096, 0.7849], ["O", 0.0138, 0.5213, 0.647], ["Sc", 0.0963, 0.9424, 0.934], ["O", 0.4889, 0.0215, 0.6461], ["O", 0.1509, 0.3305, 0.647], ["Sc", 0.9603, 0.3497, 0.6762], ["Sc", 0.3025, 0.3212, 0.6719], ["Sc", 0.9742, 0.7997, 0.7426], ["O", 0.3511, 0.1845, 0.9611], ["O", 0.8303, 0.4498, 0.8223], ["Si", 0.8348, 0.0764, 0.8774], ["O", 0.6433, 0.4816, 0.6994], ["O", 0.1984, 0.901, 0.7513], ["O", 0.3363, 0.728, 0.7], ["O", 0.4151, 0.3033, 0.7583], ["O", 0.7732, 0.1623, 0.8589], ["O", 0.5791, 0.7198, 0.6902], ["O", 0.9085, 0.1862, 0.7034], ["O", 0.8305, 0.1733, 0.6464], ["O", 0.387, 0.987, 0.8585], ["Sc", 0.758, 0.6991, 0.6873], ["O", 0.9263, 0.7945, 0.9089], ["Sc", 0.023, 0.0657, 0.8104], ["O", 0.9384, 0.8536, 0.8251], ["O", 0.0734, 0.5143, 0.7062], ["Sc", 0.1752, 0.51, 0.8269], ["Sc", 0.4075, 0.9138, 0.7263], ["O", 0.7195, 0.9024, 0.8862], ["Sc", 0.3351, 0.5102, 0.9396], ["O", 0.5428, 0.201, 0.8986], ["Sc", 0.1779, 0.7509, 0.7831], ["Sc", 0.131, 0.6903, 0.6794], ["Sc", 0.8668, 0.8369, 0.8677], ["Sc", 0.6748, 0.9983, 0.9362], ["O", 0.4923, 0.8334, 0.8314], ["O", 0.4892, 0.9257, 0.9065], ["O", 0.3622, 0.9608, 0.8011], ["Sc", 0.9059, 0.5766, 0.9297], ["O", 0.8244, 0.6777, 0.6472], ["O", 0.0684, 0.2851, 0.8105], ["O", 0.1599, 0.3441, 0.9636], ["O", 0.6293, 0.9733, 0.7163], ["O", 0.6784, 0.8644, 0.6442], ["Si", 0.3961, 0.0717, 0.6665], ["Sc", 0.2899, 0.356, 0.7829], ["Sc", 0.6815, 0.6714, 0.9339], ["O", 0.6736, 0.3574, 0.6457], ["O", 0.0362, 0.4661, 0.8625], ["Sc", 0.5236, 0.7289, 0.8692], ["O", 0.7648, 0.3181, 0.6964], ["O", 0.8353, 0.1194, 0.7599], ["Sc", 0.8182, 0.3607, 0.8641], ["O", 0.1592, 0.8336, 0.9629], ["O", 0.8187, 0.1604, 0.9647], ["O", 0.3117, 0.137, 0.6451], ["O", 0.2812, 0.9787, 0.9119], ["O", 0.469, 0.4682, 0.6462], ["Sc", 0.4563, 0.7051, 0.7895], ["O", 0.0086, 0.0048, 0.9635], ["Sc", 0.3482, 0.0975, 0.7714], ["O", 0.1295, 0.5362, 0.782], ["O", 0.1398, 0.3286, 0.7495], ["O", 0.3503, 0.6659, 0.6474], ["Sc", 0.977, 0.3202, 0.7756]]}, "structure_after_r2scan": {"lattice_angstrom": [[9.228, 5.328, 0.0], [-9.228, 5.328, 0.0], [0.0, 0.0, 44.982]], "sites_fractional": [["Si", 0.0028, 0.5051, 0.6103], ["Si", 0.1618, 0.8314, 0.6085], ["Si", 0.9951, 0.9996, 0.6093], ["Si", 0.1625, 0.3332, 0.61], ["Si", 0.3381, 0.6654, 0.6101], ["Si", 0.3305, 0.1606, 0.6076], ["Si", 0.4945, 0.4945, 0.6103], ["Si", 0.6674, 0.8382, 0.609], ["Si", 0.4984, 0.0009, 0.6082], ["Si", 0.6689, 0.3372, 0.6094], ["Si", 0.8308, 0.6693, 0.6111], ["Si", 0.8327, 0.1674, 0.6096], ["C", 0.1704, 0.6679, 0.5962], ["C", 0.3306, 0.9969, 0.5944], ["C", 0.1658, 0.167, 0.5961], ["C", 0.3309, 0.498, 0.5956], ["C", 0.4987, 0.8342, 0.5955], ["C", 0.4988, 0.3303, 0.5957], ["C", 0.6624, 0.6653, 0.5966], ["C", 0.8334, 0.0029, 0.5944], ["C", 0.6662, 0.1683, 0.5958], ["C", 0.8349, 0.5036, 0.5963], ["C", 0.9969, 0.8337, 0.5953], ["C", 0.9985, 0.3356, 0.5959], ["Si", 0.1676, 0.6666, 0.5537], ["Si", 0.3327, 0.9992, 0.5528], ["Si", 0.1664, 0.1668, 0.5535], ["Si", 0.3327, 0.4997, 0.5536], ["Si", 0.4994, 0.8331, 0.5534], ["Si", 0.4999, 0.3329, 0.5534], ["Si", 0.6658, 0.6662, 0.5541], ["Si", 0.8335, 0.0005, 0.5531], ["Si", 0.6669, 0.1671, 0.5535], ["Si", 0.8339, 0.5009, 0.5539], ["Si", 0.9988, 0.8331, 0.5535], ["Si", 0.9998, 0.3339, 0.5537], ["C", 0.1667, 0.5, 0.5394], ["C", 0.3333, 0.8333, 0.5394], ["C", 0.1667, 1.0, 0.5394], ["C", 0.3333, 0.3333, 0.5394], ["C", 0.5, 0.6667, 0.5394], ["C", 0.5, 0.1667, 0.5394], ["C", 0.6667, 0.5, 0.5394], ["C", 0.8333, 0.8333, 0.5394], ["C", 0.6667, 1.0, 0.5394], ["C", 0.8333, 0.3333, 0.5394], ["C", 0.0, 0.6667, 0.5394], ["C", 0.0, 0.1667, 0.5394], ["Si", 0.1667, 0.5, 0.4973], ["Si", 0.3333, 0.8333, 0.4973], ["Si", 0.1667, 1.0, 0.4973], ["Si", 0.3333, 0.3333, 0.4973], ["Si", 0.5, 0.6667, 0.4973], ["Si", 0.5, 0.1667, 0.4973], ["Si", 0.6667, 0.5, 0.4973], ["Si", 0.8333, 0.8333, 0.4973], ["Si", 0.6667, 1.0, 0.4973], ["Si", 0.8333, 0.3333, 0.4973], ["Si", 0.0, 0.6667, 0.4973], ["Si", 0.0, 0.1667, 0.4973], ["C", 0.1667, 0.6667, 0.4833], ["C", 0.3333, 0.0, 0.4833], ["C", 0.1667, 0.1667, 0.4833], ["C", 0.3333, 0.5, 0.4833], ["C", 0.5, 0.8333, 0.4833], ["C", 0.5, 0.3333, 0.4833], ["C", 0.6667, 0.6667, 0.4833], ["C", 0.8333, 0.0, 0.4833], ["C", 0.6667, 0.1667, 0.4833], ["C", 0.8333, 0.5, 0.4833], ["C", 0.0, 0.8333, 0.4833], ["C", 0.0, 0.3333, 0.4833], ["Si", 0.1667, 0.6667, 0.4413], ["Si", 0.3333, 0.0, 0.4413], ["Si", 0.1667, 0.1667, 0.4413], ["Si", 0.3333, 0.5, 0.4413], ["Si", 0.5, 0.8333, 0.4413], ["Si", 0.5, 0.3333, 0.4413], ["Si", 0.6667, 0.6667, 0.4413], ["Si", 0.8333, 0.0, 0.4413], ["Si", 0.6667, 0.1667, 0.4413], ["Si", 0.8333, 0.5, 0.4413], ["Si", 0.0, 0.8333, 0.4413], ["Si", 0.0, 0.3333, 0.4413], ["C", 1.0, 0.5, 0.4274], ["C", 0.1667, 0.8333, 0.4274], ["C", 0.0, 0.0, 0.4274], ["C", 0.1667, 0.3333, 0.4274], ["C", 0.3333, 0.6667, 0.4274], ["C", 0.3333, 0.1667, 0.4274], ["C", 0.5, 0.5, 0.4274], ["C", 0.6667, 0.8333, 0.4274], ["C", 0.5, 1.0, 0.4274], ["C", 0.6667, 0.3333, 0.4274], ["C", 0.8333, 0.6667, 0.4274], ["C", 0.8333, 0.1667, 0.4274], ["Si", 1.0, 0.5, 0.3853], ["Si", 0.1667, 0.8333, 0.3853], ["Si", 0.0, 0.0, 0.3853], ["Si", 0.1667, 0.3333, 0.3853], ["Si", 0.3333, 0.6667, 0.3853], ["Si", 0.3333, 0.1667, 0.3853], ["Si", 0.5, 0.5, 0.3853], ["Si", 0.6667, 0.8333, 0.3853], ["Si", 0.5, 1.0, 0.3853], ["Si", 0.6667, 0.3333, 0.3853], ["Si", 0.8333, 0.6667, 0.3853], ["Si", 0.8333, 0.1667, 0.3853], ["C", 0.1667, 0.6667, 0.3713], ["C", 0.3333, 0.0, 0.3713], ["C", 0.1667, 0.1667, 0.3713], ["C", 0.3333, 0.5, 0.3713], ["C", 0.5, 0.8333, 0.3713], ["C", 0.5, 0.3333, 0.3713], ["C", 0.6667, 0.6667, 0.3713], ["C", 0.8333, 0.0, 0.3713], ["C", 0.6667, 0.1667, 0.3713], ["C", 0.8333, 0.5, 0.3713], ["C", 0.0, 0.8333, 0.3713], ["C", 0.0, 0.3333, 0.3713], ["H", 0.1667, 0.6667, 0.3475], ["H", 0.3333, 0.0, 0.3475], ["H", 0.1667, 0.1667, 0.3475], ["H", 0.3333, 0.5, 0.3475], ["H", 0.5, 0.8333, 0.3475], ["H", 0.5, 0.3333, 0.3475], ["H", 0.6667, 0.6667, 0.3475], ["H", 0.8333, 0.0, 0.3475], ["H", 0.6667, 0.1667, 0.3475], ["H", 0.8333, 0.5, 0.3475], ["H", 0.0, 0.8333, 0.3475], ["H", 0.0, 0.3333, 0.3475], ["Si", 0.9979, 0.4978, 0.9995], ["Si", 0.1649, 0.8328, 0.0002], ["Si", 0.0018, 0.001, 0.9994], ["Si", 0.1646, 0.3315, 0.9999], ["Si", 0.3339, 0.6665, 0.0003], ["Si", 0.3363, 0.1695, 0.9973], ["Si", 0.503, 0.4982, 0.9999], ["Si", 0.6688, 0.8333, 0.9994], ["Si", 0.5003, 0.9978, 0.9997], ["Si", 0.6689, 0.3318, 0.0006], ["Si", 0.835, 0.6654, 0.0003], ["Si", 0.8307, 0.1645, 0.0012], ["C", 0.1663, 0.6658, 0.0132], ["C", 0.3335, 0.0003, 0.0125], ["C", 0.169, 0.1673, 0.0131], ["C", 0.3347, 0.4993, 0.0131], ["C", 0.5012, 0.8318, 0.0137], ["C", 0.5013, 0.3327, 0.0136], ["C", 0.6676, 0.6665, 0.0133], ["C", 0.834, 0.9989, 0.0137], ["C", 0.6648, 0.164, 0.0145], ["C", 0.8343, 0.4995, 0.0143], ["C", 0.0002, 0.8334, 0.014], ["C", 0.9988, 0.3322, 0.014], ["Si", 0.1663, 0.6664, 0.0557], ["Si", 0.3334, 0.0005, 0.0553], ["Si", 0.1674, 0.1667, 0.0554], ["Si", 0.3337, 0.4998, 0.0557], ["Si", 0.5004, 0.8331, 0.0558], ["Si", 0.4998, 0.3329, 0.0557], ["Si", 0.6667, 0.6666, 0.0557], ["Si", 0.8334, 0.9995, 0.0558], ["Si", 0.6659, 0.1659, 0.0561], ["Si", 0.8336, 0.4998, 0.056], ["Si", 0.0002, 0.8334, 0.0559], ["Si", 0.9996, 0.333, 0.0559], ["C", 0.1667, 0.5, 0.0698], ["C", 0.3333, 0.8333, 0.0698], ["C", 0.1667, 1.0, 0.0698], ["C", 0.3333, 0.3333, 0.0698], ["C", 0.5, 0.6667, 0.0698], ["C", 0.5, 0.1667, 0.0698], ["C", 0.6667, 0.5, 0.0698], ["C", 0.8333, 0.8333, 0.0698], ["C", 0.6667, 1.0, 0.0698], ["C", 0.8333, 0.3333, 0.0698], ["C", 0.0, 0.6667, 0.0698], ["C", 0.0, 0.1667, 0.0698], ["Si", 0.1667, 0.5, 0.1119], ["Si", 0.3333, 0.8333, 0.1119], ["Si", 0.1667, 1.0, 0.1119], ["Si", 0.3333, 0.3333, 0.1119], ["Si", 0.5, 0.6667, 0.1119], ["Si", 0.5, 0.1667, 0.1119], ["Si", 0.6667, 0.5, 0.1119], ["Si", 0.8333, 0.8333, 0.1119], ["Si", 0.6667, 1.0, 0.1119], ["Si", 0.8333, 0.3333, 0.1119], ["Si", 0.0, 0.6667, 0.1119], ["Si", 0.0, 0.1667, 0.1119], ["C", 0.1667, 0.6667, 0.126], ["C", 0.3333, 0.0, 0.126], ["C", 0.1667, 0.1667, 0.126], ["C", 0.3333, 0.5, 0.126], ["C", 0.5, 0.8333, 0.126], ["C", 0.5, 0.3333, 0.126], ["C", 0.6667, 0.6667, 0.126], ["C", 0.8333, 0.0, 0.126], ["C", 0.6667, 0.1667, 0.126], ["C", 0.8333, 0.5, 0.126], ["C", 0.0, 0.8333, 0.126], ["C", 0.0, 0.3333, 0.126], ["Si", 0.1667, 0.6667, 0.1679], ["Si", 0.3333, 0.0, 0.1679], ["Si", 0.1667, 0.1667, 0.1679], ["Si", 0.3333, 0.5, 0.1679], ["Si", 0.5, 0.8333, 0.1679], ["Si", 0.5, 0.3333, 0.1679], ["Si", 0.6667, 0.6667, 0.1679], ["Si", 0.8333, 0.0, 0.1679], ["Si", 0.6667, 0.1667, 0.1679], ["Si", 0.8333, 0.5, 0.1679], ["Si", 0.0, 0.8333, 0.1679], ["Si", 0.0, 0.3333, 0.1679], ["C", 1.0, 0.5, 0.1818], ["C", 0.1667, 0.8333, 0.1818], ["C", 0.0, 0.0, 0.1818], ["C", 0.1667, 0.3333, 0.1818], ["C", 0.3333, 0.6667, 0.1818], ["C", 0.3333, 0.1667, 0.1818], ["C", 0.5, 0.5, 0.1818], ["C", 0.6667, 0.8333, 0.1818], ["C", 0.5, 1.0, 0.1818], ["C", 0.6667, 0.3333, 0.1818], ["C", 0.8333, 0.6667, 0.1818], ["C", 0.8333, 0.1667, 0.1818], ["Si", 1.0, 0.5, 0.2239], ["Si", 0.1667, 0.8333, 0.2239], ["Si", 0.0, 0.0, 0.2239], ["Si", 0.1667, 0.3333, 0.2239], ["Si", 0.3333, 0.6667, 0.2239], ["Si", 0.3333, 0.1667, 0.2239], ["Si", 0.5, 0.5, 0.2239], ["Si", 0.6667, 0.8333, 0.2239], ["Si", 0.5, 1.0, 0.2239], ["Si", 0.6667, 0.3333, 0.2239], ["Si", 0.8333, 0.6667, 0.2239], ["Si", 0.8333, 0.1667, 0.2239], ["C", 0.1667, 0.6667, 0.2379], ["C", 0.3333, 0.0, 0.2379], ["C", 0.1667, 0.1667, 0.2379], ["C", 0.3333, 0.5, 0.2379], ["C", 0.5, 0.8333, 0.2379], ["C", 0.5, 0.3333, 0.2379], ["C", 0.6667, 0.6667, 0.2379], ["C", 0.8333, 0.0, 0.2379], ["C", 0.6667, 0.1667, 0.2379], ["C", 0.8333, 0.5, 0.2379], ["C", 0.0, 0.8333, 0.2379], ["C", 0.0, 0.3333, 0.2379], ["H", 0.1667, 0.6667, 0.2617], ["H", 0.3333, 0.0, 0.2617], ["H", 0.1667, 0.1667, 0.2617], ["H", 0.3333, 0.5, 0.2617], ["H", 0.5, 0.8333, 0.2617], ["H", 0.5, 0.3333, 0.2617], ["H", 0.6667, 0.6667, 0.2617], ["H", 0.8333, 0.0, 0.2617], ["H", 0.6667, 0.1667, 0.2617], ["H", 0.8333, 0.5, 0.2617], ["H", 0.0, 0.8333, 0.2617], ["H", 0.0, 0.3333, 0.2617], ["Sc", 0.9769, 0.3168, 0.9367], ["Sc", 0.5824, 0.4879, 0.7437], ["O", 0.673, 0.836, 0.962], ["Sc", 0.7633, 0.8889, 0.7447], ["O", 0.5006, 0.1971, 0.6876], ["Si", 0.1655, 0.5438, 0.8884], ["O", 0.8956, 0.9177, 0.7026], ["O", 0.6952, 0.5067, 0.9168], ["Si", 0.4265, 0.6421, 0.679], ["Si", 0.8305, 0.4787, 0.7876], ["O", 0.3022, 0.9362, 0.6903], ["O", 0.9606, 0.6489, 0.7783], ["O", 0.3104, 0.6025, 0.8683], ["O", 0.5317, 0.0946, 0.7467], ["O", 0.9814, 0.9618, 0.7613], ["O", 0.4399, 0.5477, 0.757], ["Sc", 0.3166, 0.8209, 0.9365], ["O", 0.3361, 0.4805, 0.6957], ["O", 0.3651, 0.7508, 0.7585], ["O", 0.6884, 0.6792, 0.8484], ["Sc", 0.7695, 0.6967, 0.8073], ["O", 0.1868, 0.1352, 0.6977], ["O", 0.9647, 0.0515, 0.8601], ["O", 0.376, 0.5174, 0.8144], ["Sc", 0.5413, 0.3129, 0.9348], ["O", 0.2293, 0.7209, 0.8266], ["O", 0.3334, 0.6678, 0.963], ["O", 0.1544, 0.6637, 0.909], ["O", 0.8297, 0.3594, 0.765], ["O", 0.8806, 0.3984, 0.9083], ["Sc", 0.0838, 0.9416, 0.6757], ["O", 0.7671, 0.6938, 0.7372], ["Sc", 0.2584, 0.5429, 0.7333], ["Si", 0.4354, 0.0294, 0.8927], ["Sc", 0.0464, 0.1295, 0.7276], ["O", 0.9901, 0.4909, 0.9629], ["O", 0.6747, 0.3288, 0.9646], ["O", 0.1666, 0.4246, 0.9111], ["O", 0.0093, 0.7459, 0.699], ["O", 0.6841, 0.7978, 0.7853], ["Sc", 0.7935, 0.9991, 0.6748], ["O", 0.5033, 0.6296, 0.9115], ["O", 0.1551, 0.8326, 0.6448], ["O", 0.9852, 0.0003, 0.6457], ["O", 0.8692, 0.1267, 0.9114], ["Si", 0.383, 0.8754, 0.8314], ["O", 0.5071, 0.4988, 0.9623], ["Sc", 0.7366, 0.174, 0.7326], ["O", 0.5021, 0.9827, 0.9631], ["Si", 0.6584, 0.3389, 0.6813], ["O", 0.8355, 0.6637, 0.9641], ["O", 0.2362, 0.1385, 0.7987], ["O", 0.6882, 0.4995, 0.7844], ["O", 0.0195, 0.5188, 0.6469], ["Sc", 0.1033, 0.9444, 0.9345], ["O", 0.4893, 0.0118, 0.645], ["O", 0.1533, 0.3275, 0.6469], ["Sc", 0.977, 0.3475, 0.6752], ["Sc", 0.3047, 0.3126, 0.6708], ["Sc", 0.9897, 0.7913, 0.7424], ["O", 0.3486, 0.181, 0.9608], ["O", 0.8414, 0.4421, 0.8222], ["Si", 0.8373, 0.0659, 0.8773], ["O", 0.6505, 0.466, 0.6996], ["O", 0.2133, 0.8927, 0.7514], ["O", 0.3565, 0.7213, 0.7], ["O", 0.4285, 0.2939, 0.7581], ["O", 0.7779, 0.1536, 0.8586], ["O", 0.5912, 0.7024, 0.6891], ["O", 0.9307, 0.1829, 0.7019], ["O", 0.8374, 0.1728, 0.646], ["O", 0.394, 0.9796, 0.8585], ["Sc", 0.768, 0.6831, 0.688], ["O", 0.9355, 0.7905, 0.9093], ["Sc", 0.0376, 0.0562, 0.8096], ["O", 0.9535, 0.8483, 0.8252], ["O", 0.0916, 0.5122, 0.7056], ["Sc", 0.1879, 0.5012, 0.8273], ["Sc", 0.4275, 0.9056, 0.7258], ["O", 0.7241, 0.8908, 0.8852], ["Sc", 0.3377, 0.5067, 0.94], ["O", 0.5441, 0.1987, 0.8984], ["Sc", 0.1925, 0.7431, 0.7831], ["Sc", 0.1499, 0.6884, 0.6786], ["Sc", 0.8785, 0.8315, 0.8676], ["Sc", 0.6761, 0.9978, 0.9373], ["O", 0.5053, 0.8264, 0.832], ["O", 0.4954, 0.9258, 0.9073], ["O", 0.378, 0.9531, 0.801], ["Sc", 0.9073, 0.573, 0.93], ["O", 0.831, 0.678, 0.6471], ["O", 0.0852, 0.2772, 0.8103], ["O", 0.1612, 0.342, 0.9636], ["O", 0.6492, 0.9647, 0.7161], ["O", 0.6725, 0.8634, 0.6441], ["Si", 0.4004, 0.0602, 0.6665], ["Sc", 0.3059, 0.3485, 0.7835], ["Sc", 0.6853, 0.67, 0.9343], ["O", 0.6759, 0.351, 0.6458], ["O", 0.0451, 0.4598, 0.8623], ["Sc", 0.5325, 0.7124, 0.8682], ["O", 0.7799, 0.3112, 0.6959], ["O", 0.8582, 0.1139, 0.7582], ["Sc", 0.8269, 0.3532, 0.8643], ["O", 0.1609, 0.8306, 0.9628], ["O", 0.8211, 0.1595, 0.9647], ["O", 0.3204, 0.134, 0.6457], ["O", 0.2849, 0.9751, 0.9116], ["O", 0.4687, 0.4665, 0.646], ["Sc", 0.4721, 0.6989, 0.7898], ["O", 0.0078, 0.0006, 0.9633], ["Sc", 0.3647, 0.0885, 0.7709], ["O", 0.1434, 0.5285, 0.7823], ["O", 0.1566, 0.3228, 0.7497], ["O", 0.3523, 0.6598, 0.6474], ["Sc", 0.9929, 0.3133, 0.7758]]}, "definitions": "The barrier for holes is the channel's valence edge less the insulator's, and that for electrons is the insulator's conduction edge less the channel's. By our own rule, the glass's valence edge passes over one filled level for every 20 anions, which in oxides usually puts it 0.2 to 0.7 eV under the highest, and with nitrogen can put it further. Its conduction edge passes over up to as many empty levels that are spread over fewer than ten atoms.", "run_times": ["r²SCAN and HSE06 on the channel's crystal (8 atoms): 8 s on 16 vCPUs (Intel Xeon).", "melt, quench and vibrations of the glass with PET-MAD, 6 runs (104 atoms): 2,207 to 3,698 s each on 4 vCPUs (AMD EPYC).", "r²SCAN relaxation of the glass in the DFT code, 6 runs (104 atoms): 106 to 353 s each on 16 vCPUs (AMD EPYC, Intel Xeon).", "levels of the glass in the DFT code, once with HSE06 and twice with dielectric-dependent PBE0, 6 runs (104 atoms): 241 to 476 s each on 16 vCPUs (AMD EPYC, Intel Xeon).", "melt and quench of the insulator on the channel with PET-MAD, 10 runs (284 atoms): 1,145 to 1,825 s each on 16 vCPUs (AMD EPYC, Intel Xeon).", "r²SCAN relaxation of the stack in the DFT code, 10 runs (380 atoms): 233 to 642 s each on 16 vCPUs (Intel Xeon)."]}